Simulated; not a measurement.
{"formula": "LaAg3Ga", "space_group": "Cmcm", "property": "optical response and colour of a metal", "method": {"name": "r²SCAN", "program": "dft", "known_error": "In our tests on 21 metals, its reflectance near 633 nm missed the measured one by 4 percentage points in the median, but by 19 to 28 in copper, TiN and AuAl₂, and in an earlier test by 38 in VN."}, "notes": ["The spectrum is that of independent particles, without local fields or spin–orbit coupling. The free electrons' damping isn't calculated, but taken as 0.1 eV. The transitions between bands are smeared by 0.1 eV, and their lifetimes, which would smooth peaks and dips, are left out.", "A reflectance is a flat surface's at normal incidence, and the colour is that of its mirror reflection in daylight. They and ε are means over polarisations. The film is free-standing and has that mean ε, and the sunlight is AM1.5G. The sphere is far smaller than the wavelength, and a value for a range is a mean over photon energy.", "r²SCAN puts the filled d bands of Ag too high, so any transitions from them begin too low, in a true metal by some tenths of an eV. r²SCAN misplaces the f levels of La, so the transitions from or to them are unreliable.", "The lowest plasmon is taken as the first energy at which ε₁ rises through zero with an ε₂ under 2, or under 5 if that zero is sharp. The strongest peak of energy loss can lie far higher. Over 8 eV ε₁ often grazes zero, so the plasmon can be many eV wide, and another zero could have counted. Its energy hasn't been tested against measurement."], "values": {"unscreened_plasma_energy_of_free_electrons_eV": 3.97, "least_unscreened_plasma_energy_over_polarisations_eV": 3.65, "polarisation_of_plasmon_and_onset": "along b", "lowest_plasmon_eV": 10.07, "interband_onset_eV": null, "reflectance_percent": {"450 nm": 45, "550 nm": 63, "633 nm": 63, "650 nm": 64}, "permittivity_at_633_nm": {"ε1": -8.8, "ε2": 13}, "interband_ε2": {"0.5 eV": 93, "0.75 eV": 56, "1 eV": 41, "1.25 eV": 27, "1.5 eV": 18, "2 eV": 13, "3 eV": 7.5, "5 eV": 6.8}, "plasmonic_quality_−ε1/ε2_at_633_nm": 0.68, "colour_CIELAB": {"L*": 83, "a*": -3, "b*": 15, "C*": 15}, "sunlight_absorbed_by_an_opaque_piece_percent": 33, "daylight_through_a_10_nm_film_percent": 38, "width_of_hyperbolic_range_eV": 0.0, "absorption_of_a_small_sphere_in_water_um2_per_um3": {"400 to 700 nm": 29, "700 to 1350 nm": 4.7}, "mean_interband_ε2_from_800_to_2500_nm": 43}, "structure": {"cell": {"a": 5.995, "b": 11.79, "c": 6.158}, "sites": [["La", "4c", 0, 0.2517, 0.25], ["Ag", "4c", 0, 0.6494, 0.25], ["Ag", "8e", 0.2483, 0, 0], ["Ga", "4c", 0, 0.8685, 0.25]], "relaxed_in": "r²SCAN", "starting_structure": "a calculated one from the Alexandria database"}, "ground_state": {"method": "r²SCAN", "program": "dft", "energy_above_hull_meV_per_atom": 81, "magnetic_order": "none"}, "notes_on_the_results": {"notes": ["The free electrons' plasma energy is 3.97 eV (4.0 along a, 4.2 along b and 3.6 along c). The plasmon is given for light polarised along b, where the crystal conducts best. That polarisation's ε₁ first rises through zero at 2.92 eV, but with an ε₂ of 5.0 that is too damped to count as a plasmon. The lowest zero that is sharp, or has little loss, is the plasmon at 10.07 eV.", "Up to 8 eV, the mean ε₂ of the transitions between bands has a local peak of 7.2 at 4.6 eV. For light polarised along b, the ε₂ of the transitions between bands is already over 1 at 0.3 eV, the lowest energy that is looked at, so no onset is given. A clear window, in which it stays under 1 just above the plasmon, is looked for only where the plasmon lies under 5 eV.", "At 633 nm, depending on the polarisation, it reflects 69% along a, 61% along b and 61% along c, a contrast of 8 points.", "The absorption of a small sphere of it in water has no strong, clear peak between 0.5 and 5 eV, but rises to 77 μm² per μm³ by 5 eV. The sphere's plasmon needs ε₁ near −3.5 and a small ε₂.", "From 2.92 eV to 4.98 eV, ε₁ is negative for one polarisation and positive for another. But to count as hyperbolic it has to be larger in size than ε₂ in both, and no such range is 0.05 eV wide. Within that stretch it comes nearest at 3.68 eV, where ε is −1.6 + 5.6i along a, 1.7 + 5.7i along b and −0.83 + 6.5i along c."]}, "run_times": {"this_property": ["r²SCAN single point with independent-particle optics (10 atoms, 300 k-points, 168 bands, k·p interpolation between the k-points): 4.8 min on 4 vCPUs (Intel Xeon)."]}}